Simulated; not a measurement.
{"formula": "ZrNbO4F", "space_group": "P222_1", "property": "effective masses", "method": {"name": "r²SCAN without spin–orbit coupling or phonons, as the bare bands' conductivity masses, averaged over each edge's carriers at 300 K", "program": "The DFT code and BoltzTraP2 26.3.1", "known_error": "In our tests against HSE06 with spin–orbit coupling, r²SCAN's mean masses were 8% off for the electrons of 12 semiconductors and 13% off for the holes of nine, which were mostly too light."}, "notes": ["A carrier's mass is the harmonic mean over directions.", "The distance to the next band is the least at one k-point, among the states within 0.1 eV of the edge.", "Coordinates of k are in the reciprocal axes of the conventional cell.", "The remaining notes are on the crystal's structure and ground state.", "In a wide-gap oxide of Ti, V, Nb, Ta, Mo or W, the gap in r²SCAN is typically 0 to 15% below the measured edge of absorption, by our tests."], "values": {"electron_mass_mₑ": 1.8, "electron_masses_by_direction_mₑ": {"along c": 0.92, "along b": 1.8, "along a": 43}, "electron_density_of_states_mass_mₑ": 3.9, "effective_density_of_conduction_states_at_300_K_per_cm3": 1.9e+20, "conduction_bottom_at": "Γ", "distance_to_the_next_conduction_band_eV": 0.07, "hole_mass_mₑ": 2.1, "hole_masses_by_direction_mₑ": {"along b": 1.4, "along a": 1.7, "along c": 6.7}, "hole_density_of_states_mass_mₑ": 2.8, "effective_density_of_valence_states_at_300_K_per_cm3": 1.2e+20, "valence_top_at": "zone-boundary point k = (0.5, 0, 0)", "distance_to_the_next_valence_band_eV": 0.0}, "structure": {"cell": {"a": 4.147, "b": 6.215, "c": 7.241}, "sites": [["Zr", "2c", 0, 0.4548, 0.25], ["Nb", "2a", 0.9051, 0, 0], ["O", "2a", 0.4809, 0, 0], ["O", "2c", 0, 0.1103, 0.25], ["O", "4e", 0.0151, 0.3097, 0.5554], ["F", "2d", 0.5, 0.4361, 0.25]], "relaxed_in": "r²SCAN", "starting_structure": "a calculated one, made by putting other elements into a structure from the Materials Project or the Crystallography Open Database and relaxing it with the learned potential PET-OMat"}, "ground_state": {"method": "r²SCAN", "program": "dft", "energy_above_hull_meV_per_atom": 37, "magnetic_order": "none"}, "run_times": {"this_property": ["r²SCAN single point with band energies (14 atoms, 48 k-points, bands at 60 k-points): 23 s on 4 vCPUs (AMD EPYC).", "r²SCAN single point with band energies, 4 runs (14 atoms, 48 k-points): from 15 s (bands at 279 k-points) to 20 s (bands at 254 k-points) on 16 vCPUs (AMD EPYC), summing to 70 s.", "BoltzTraP2, band interpolation and Boltzmann transport (14 atoms, 9 bands, 557 irreducible k-points): 6 s on 4 vCPUs (Intel Xeon).", "Together these used 21 vCPU-minutes."]}}